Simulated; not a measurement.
{"formula": "YbAs2O6", "space_group": "P-31m", "property": "plasma frequency and Fermi velocity", "method": {"name": "r²SCAN", "program": "The DFT code and BoltzTraP2 26.3.1", "known_error": "In our tests on 28 metals, its plasma frequencies missed the measured ones by 13% in the median and were mostly too high, most of all in the magnets Fe and FeSn, at 1.7 and 2.6 times the measured."}, "notes": ["BoltzTraP2 interpolated the bands from 755 irreducible k-points. The sums over the Fermi surface are at 300 K, without spin–orbit coupling. The plasma frequency is Drude's, unscreened. All electrons are taken to have one mean free path λ, which isn't calculated. Correlations that make electrons heavier are left out.", "These are the figures of the magnetic order that is given, and can change much with that order.", "The remaining notes are on the crystal's structure and ground state.", "r²SCAN binds trivalent Yb too weakly, by about 0.6 eV for each Yb atom beyond its usual error, and divalent YbCl₂ by 0.4, in our tests against measurement.", "r²SCAN can give a metal moments that are too large, or that the real one lacks, and can choose the wrong order."], "caution": "Some of these results are doubtful; see the notes after them.", "structure": {"cell": {"a": 4.898, "c": 5.038}, "sites": [["Yb", "1a", 0, 0, 0], ["As", "2d", "1/3", "2/3", 0.5], ["O", "6k", 0.3757, 0, 0.2944]], "relaxed_in": "r²SCAN", "starting_structure": "a calculated one from the Alexandria database"}, "values": {"plasma_frequency_eV": 0.87, "rms_fermi_velocity_1e5_m_per_s": 0.92, "resistivity_times_mean_free_path_1e-16_ohm_m2": 116, "lowest_plasma_frequency_eV": 0.68, "highest_plasma_frequency_eV": 0.95, "resistivity_times_mean_free_path_along_best_axis_1e-16_ohm_m2": 116, "resistivity_times_mean_free_path_along_worst_axis_1e-16_ohm_m2": 116}, "ground_state": {"method": "r²SCAN", "program": "dft", "energy_above_hull_meV_per_atom": 107, "magnetic_order": "antiferromagnetic", "kind_of_order_is_decided_in_this_method": false}, "notes_on_the_results": {"notes": ["The plasma frequency is 0.95 eV in the ab plane and 0.68 along c, with a root mean square of 0.87. On their own k-mesh, these sums have 0.39 states per eV and atom at the Fermi level.", "r²SCAN puts ytterbium's filled 4f states too high, so the real crystal may be a semiconductor, with no Fermi surface.", "The remaining notes are on the crystal's structure and ground state.", "The magnetic order is undecided, since the lowest states are too close to rank with confidence.", "r²SCAN puts ytterbium's filled 4f states too high, which often closes a gap. In that functional the crystal's electrons nearly fill whole bands, so the real one may well be a semiconductor.", "Spin–orbit coupling takes the ground state's density of states at the Fermi level from 0.33 to 0.47 per eV per atom.", "Spin–orbit coupling takes the ground state's largest spin moment from 0.18 to 0.08 μB.", "Its moment on Yb probably comes from its 4f states lying too high, since divalent Yb has none."]}, "run_times": {"this_property": ["r²SCAN single point with band energies, 5 runs (18 atoms, 500 k-points, spin-polarised): from 65 s (bands at 108 k-points) to 3.2 min (bands at 320 k-points) on 16 vCPUs (Intel Xeon), summing to 8.1 min.", "BoltzTraP2, band interpolation and Boltzmann transport, 3 runs (18 atoms, 30 bands): from 8 s (300 irreducible k-points) to 12 s (755 irreducible k-points) on 4 vCPUs, summing to 29 s.", "Together these used 2.2 vCPU-hours."]}}